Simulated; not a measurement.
{"formula": "MnO(SeO4)", "space_group": "C2/c", "property": "phonon spectrum", "method": {"name": "harmonic phonons by finite displacements in r²SCAN+U", "program": "The DFT code for the forces and phonopy 4.13 for the interpolation, with our own scripts for the force constants and sums", "known_error": "In our tests of r²SCAN on magnetic insulators, mostly with a U, the highest optical frequency at Γ, without any longitudinal shift, was typically 1% from the measured one and at worst 35% (17 crystals), and the entropy, which lacks the spins' part, up to 22% too low (4)."}, "notes": ["The force constants are from frozen waves at 6 distinct wavevectors, on a superlattice that is at least 10 Å across.", "The LO–TO splitting is from Born charges and ε∞ found by perturbation theory with PBEsol+U, on the crystal as relaxed in PBEsol+U, with a U of 3.9 eV on Mn, so the longitudinal modes and the highest frequency are less sure than the rest.", "The sums over the modes are given whether or not the crystal survives to each temperature, and leave out anharmonicity, thermal expansion and the spins' part.", "An instability between the calculated wavevectors could be missed, as could a weak one to a uniform strain.", "The Debye temperature is that of a Debye spectrum with the same mean frequency, and can lie far from the usual one, which rests on the sound waves.", "Wavevectors q are in the reciprocal axes of the conventional cell. After ≡ comes the shortest equivalent one.", "The remaining notes are on the crystal's structure and ground state.", "In our tests on oxides, the gap in r²SCAN with a U missed measured ones by 0.5 eV on average, and was about as often too wide as too narrow.", "r²SCAN+U can choose the wrong magnetic order, or give one to a crystal that really has none."], "caution": "Some of these results are doubtful; see the notes after them.", "values": {"has_imaginary_modes": false, "highest_frequency_cm-1": 912, "optical_frequencies_at_gamma_cm-1": [88, 144, 152, 156, 161, 201, 213, 234, 250, 255, 256, 282, 292, 309, 315, 317, 334, 340, 357, 364, 420, 432, 433, 449, 487, 504, 516, 518, 545, 548, 767, 771, 787, 810, 815, 816, 824, 842, 906], "frequencies_at_zone_boundary_cm-1": {"q = (1/2, 1/2, 0)": [71, 81, 127, 127, 151, 152, 176, 179, 205, 205, 213, 220, 251, 260, 272, 282, 288, 300, 332, 342, 344, 367, 385, 412, 435, 454, 481, 486, 504, 508, 510, 522, 566, 771, 789, 790, 802, 813, 829, 831, 879, 902], "q = (0, 0, 1/2)": [76, 76, 121, 121, 137, 137, 162, 162, 208, 208, 232, 232, 263, 263, 290, 290, 314, 314, 337, 337, 366, 366, 404, 404, 425, 425, 470, 470, 498, 498, 535, 535, 768, 768, 772, 772, 815, 815, 828, 828, 895, 895], "q = (1/2, 1/2, 1/2)": [81, 89, 90, 133, 156, 164, 182, 184, 191, 206, 218, 231, 259, 264, 274, 305, 312, 321, 331, 337, 354, 365, 410, 412, 415, 441, 466, 472, 484, 495, 528, 549, 745, 758, 771, 791, 814, 818, 827, 838, 887, 908], "q = (1, 0, 0) ≡ (0, 1, 0)": [96, 114, 132, 149, 154, 156, 168, 201, 206, 213, 218, 225, 238, 241, 261, 268, 293, 317, 326, 333, 360, 363, 413, 418, 442, 453, 463, 478, 492, 506, 510, 543, 545, 780, 790, 794, 799, 821, 830, 835, 888, 888], "q = (1, 0, 1/2) ≡ (0, 1, 1/2)": [117, 117, 149, 149, 172, 172, 177, 177, 204, 204, 207, 207, 249, 249, 278, 278, 312, 312, 339, 339, 366, 366, 423, 423, 447, 447, 467, 467, 483, 483, 522, 522, 745, 745, 794, 794, 805, 805, 835, 835, 898, 898]}, "dispersion_cm-1": {"(ζ, 0, 0)": {"ζ = 0": [0, 0, 0, 88, 144, 152, 158, 161, 201, 215, 234, 250, 255, 258, 282, 302, 309, 315, 317, 334, 357, 364, 382, 430, 432, 433, 449, 487, 504, 516, 518, 545, 554, 771, 787, 787, 815, 816, 824, 842, 851, 906], "ζ = 1/2*": [73, 89, 138, 140, 155, 157, 160, 161, 188, 204, 227, 229, 243, 269, 273, 282, 288, 300, 317, 347, 361, 376, 377, 412, 421, 462, 479, 490, 493, 499, 512, 545, 554, 778, 785, 791, 800, 800, 836, 838, 886, 892], "ζ = 1": [96, 114, 132, 149, 154, 156, 168, 201, 206, 213, 218, 225, 238, 241, 261, 268, 293, 317, 326, 333, 360, 363, 413, 418, 442, 453, 463, 478, 492, 506, 510, 543, 545, 780, 790, 794, 799, 821, 830, 835, 888, 888]}, "(0, ζ, 0)": {"ζ = 0": [0, 0, 0, 88, 144, 152, 156, 163, 201, 213, 234, 254, 256, 282, 288, 292, 309, 315, 317, 335, 340, 364, 381, 420, 432, 433, 460, 487, 516, 518, 521, 545, 548, 767, 787, 810, 815, 816, 822, 842, 849, 906], "ζ = 1/2*": [39, 88, 95, 112, 149, 163, 172, 184, 186, 198, 229, 247, 254, 267, 269, 276, 306, 321, 324, 335, 341, 365, 397, 411, 437, 456, 457, 482, 507, 508, 520, 545, 545, 773, 786, 797, 803, 814, 830, 840, 877, 898], "ζ = 1": [96, 114, 132, 149, 154, 156, 168, 201, 206, 213, 218, 225, 238, 241, 261, 268, 293, 317, 326, 333, 360, 363, 413, 418, 442, 453, 463, 478, 492, 506, 510, 543, 545, 780, 790, 794, 799, 821, 830, 835, 888, 888]}, "(0, 0, ζ)": {"ζ = 0": [0, 0, 0, 88, 144, 152, 156, 161, 201, 215, 234, 250, 255, 265, 284, 292, 309, 315, 317, 334, 357, 364, 364, 425, 432, 433, 449, 487, 504, 516, 545, 548, 677, 767, 771, 787, 815, 816, 824, 841, 842, 906], "ζ = 1/4*": [46, 57, 96, 100, 139, 146, 160, 161, 201, 210, 233, 245, 257, 273, 278, 300, 304, 313, 330, 334, 359, 364, 374, 420, 430, 440, 447, 490, 499, 510, 528, 544, 716, 768, 770, 790, 815, 816, 826, 832, 863, 909], "ζ = 1/2": [76, 76, 121, 121, 137, 137, 162, 162, 208, 208, 232, 232, 263, 263, 290, 290, 314, 314, 337, 337, 366, 366, 404, 404, 425, 425, 470, 470, 498, 498, 535, 535, 768, 768, 772, 772, 815, 815, 828, 828, 895, 895]}}, "density_of_states": {"bin_width_cm-1": 50, "percent_of_modes": [0, 3, 7, 10, 8, 9, 10, 6, 7, 9, 6, 1, 0, 0, 1, 7, 9, 3, 2]}, "mean_frequency_cm-1": 423, "mean_frequency_by_element_cm-1": {"Mn": 322, "Se": 333, "O": 461}, "debye_temperature_of_the_mean_frequency_K": 811, "widest_gap_cm-1": 0, "zero_point_energy_meV_per_atom": 78.7, "vibrational_free_energy_meV_per_atom": {"50 K": 79, "100 K": 77, "200 K": 70, "298 K": 56, "600 K": -19, "1000 K": -174}, "vibrational_entropy_J_per_K_mol_atoms": {"50 K": 0.8, "100 K": 3.6, "200 K": 10.4, "298 K": 16.6, "600 K": 30.8, "1000 K": 42.7}, "isochoric_heat_capacity_J_per_K_mol_atoms": {"50 K": 2.0, "100 K": 6.5, "200 K": 13.5, "298 K": 17.6, "600 K": 22.4, "1000 K": 24.0}, "isochoric_specific_heat_at_298_K_J_per_g_K": 0.575, "mean_on_site_force_constant_N_per_m": {"Mn": 415, "Se": 828, "O": 259}, "rms_displacement_along_one_axis_at_298_K_Å": null, "rms_displacement_along_one_axis_at_0_K_Å": null, "rms_displacement_by_axis_at_298_K_Å": null}, "structure": {"cell": {"a": 6.434, "b": 8.359, "c": 6.822, "beta": 113.72}, "sites": [["Mn", "4a", 0, 0, 0], ["Se", "4e", 0, 0.3172, 0.25], ["O", "4e", 0, 0.9349, 0.25], ["O", "8f", 0.118, 0.2091, 0.1193], ["O", "8f", 0.1895, 0.4323, 0.4322]], "relaxed_in": "r²SCAN+U (U = 1.7 eV on Mn)", "starting_structure": "a calculated one from the Materials Project"}, "ground_state": {"method": "r²SCAN+U", "program": "dft", "energy_above_hull_meV_per_atom": 108, "magnetic_order": "antiferromagnetic"}, "notes_on_the_results": {"notes": ["No mode is imaginary at the wavevectors that were calculated. Between them the interpolation dips to 9i cm⁻¹ in a few modes, which is probably its own error. Calculated directly at q = (0, 1/4, 0), where it gave 8i, the lowest mode is 30 cm⁻¹.", "The optical frequencies at Γ are without the shift of the longitudinal modes, which takes none above the highest.", "The zone's boundary is listed only where a wave doubles the cell. The softest mode there has 38% of its kinetic energy on Se, 37% on O and 25% on Mn. O moves furthest.", "The spectrum has no gap wider than 6 cm⁻¹.", "The displacements are unsettled and may be far off, and the sums at 50 to 200 K are less sure than the rest, since they rest on the longest waves, which the interpolation makes too soft.", "The forces are those of its calculated antiferromagnetic order at 0 K.", "The dispersion's lines are in the reciprocal axes of the conventional cell, and run from Γ up to the wave that doubles the primitive cell. A point with * is interpolated, which is least sure for the lowest branches, and can make a real mode imaginary. At ζ = 0 the longitudinal modes have their shift for that direction. Here the interpolation may well make the lowest modes too soft."]}, "run_times": {"this_property": ["r²SCAN+U single point, 120 runs (spin-polarised): from 35 s (14 atoms, 360 k-points) to 10 min (112 atoms, 44 k-points) on 16 vCPUs (AMD EPYC), summing to 4.7 h.", "PBEsol+U single point (14 atoms, 63 k-points, spin-polarised): 18 s on 4 vCPUs (AMD EPYC).", "PBEsol+U single point, 2 runs (14 atoms, spin-polarised): 17 s (288 k-points) and 17 s (245 k-points) on 16 vCPUs (AMD EPYC).", "PBEsol+U relaxation (14 atoms, 120 k-points, spin-polarised, 6 steps): 25 s on 16 vCPUs (AMD EPYC).", "PBEsol+U single point with band energies, 3 runs (14 atoms, 245 k-points, spin-polarised): from 17 s (bands at 51 k-points) to 30 s (bands at 93 k-points) on 16 vCPUs (AMD EPYC), summing to 74 s.", "PBEsol+U DFPT permittivity and Born charges with their ground state (14 atoms, 245 k-points, 800-point k-mesh for the field's response in a reduced basis, spin-polarised): 9.9 min on 32 vCPUs (AMD EPYC).", "phonopy, phonon spectrum and thermal properties from given force constants (14 atoms): 6 s on 4 vCPUs (AMD EPYC).", "phonopy, phonon density of states from given force constants (14 atoms): 7 s on 4 vCPUs (Intel Xeon).", "phonopy, phonon dispersion from given force constants (14 atoms): 2 s on 4 vCPUs (Intel Xeon).", "Together these used 82 vCPU-hours."]}}